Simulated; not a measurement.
{"formula": "Ni2CoFe3(PO4)6", "space_group": "R3", "property": "relaxed structure and formation energy", "method": {"name": "r²SCAN+U (U = 2.4 eV on Ni, 2.3 eV on Co and 2.5 eV on Fe)", "program": "dft", "known_error": "On oxides and halides with a U in our tests, it missed measured formation enthalpies by 0.03 eV per atom and volumes by 1% on average. Its competing phases and elements may have used any of our builds. Put on one zero, their energies agreed within 0.13 meV per atom in nine of ten, but about one magnetic run in fifty ended in another state."}, "notes": ["A learned potential took the relaxation's first steps, and DFT finished it. No distortion of lower symmetry was looked for, except any that an order of spins or orbitals brings, so the crystal may be unstable against one.", "The hull is built from a list of measured and predicted phases of these elements, in the same method. Most of those were relaxed by a learned potential and then loosely by DFT, which in a few left the potential's cell as it was.", "The energies of the metals with a U, and of O₂, F₂ and Cl₂, each have a shift that is fitted to measured formation enthalpies.", "The states at the Fermi level are averaged over about 0.1 eV.", "A label such as Ni1 counts that element's sites, in the structure's order.", "The formation energy is relative to Ni's fitted energy, Co's fitted energy, Fe's fitted energy, black P (measured enthalpies usually start from red P or else from white P, which lies higher) and O₂'s fitted energy.", "r²SCAN+U can choose the wrong magnetic order, or give one to a crystal that really has none."], "caution": "Some of these results are doubtful; see the notes after them.", "structure": {"cell": {"a": 8.534, "c": 20.332}, "sites": [["Ni", "3a", 0, 0, -0.0001], ["Ni", "3a", 0, 0, 0.4987], ["Co", "3a", 0, 0, 0.1426], ["Fe", "3a", 0, 0, 0.3543], ["Fe", "3a", 0, 0, 0.6428], ["Fe", "3a", 0, 0, 0.8553], ["P", "9b", 0.0001, 0.2958, 0.2481], ["P", "9b", 0, 0.7032, 0.7492], ["O", "9b", 0.0107, 0.2015, 0.3099], ["O", "9b", 0.0135, 0.8343, 0.4245], ["O", "9b", 0.0054, 0.8053, 0.8111], ["O", "9b", 0.0162, 0.1813, 0.9249], ["O", "9b", 0.1405, 0.675, 0.3542], ["O", "9b", 0.1408, 0.4648, 0.8527], ["O", "9b", 0.1678, 0.4861, 0.239], ["O", "9b", 0.1682, 0.6816, 0.7405]], "relaxed_in": "r²SCAN+U (U = 2.4 eV on Ni, 2.3 eV on Co and 2.5 eV on Fe)", "before_relaxation": {"source": "a calculated one from the Alexandria database", "space_group": "R3", "cell": {"a": 8.611, "c": 20.684}, "sites": [["Ni", "3a", 0, 0, 0], ["Ni", "3a", 0, 0, 0.4984], ["Co", "3a", 0, 0, 0.1454], ["Fe", "3a", 0, 0, 0.355], ["Fe", "3a", 0, 0, 0.6431], ["Fe", "3a", 0, 0, 0.8549], ["P", "9b", 0.0003, 0.2959, 0.2493], ["P", "9b", 0.0024, 0.705, 0.7491], ["O", "9b", 0.0121, 0.2024, 0.3097], ["O", "9b", 0.0124, 0.8318, 0.4245], ["O", "9b", 0.0132, 0.8089, 0.8101], ["O", "9b", 0.015, 0.1813, 0.9242], ["O", "9b", 0.1361, 0.6691, 0.3543], ["O", "9b", 0.1459, 0.4697, 0.8546], ["O", "9b", 0.1678, 0.4846, 0.2385], ["O", "9b", 0.1688, 0.6779, 0.7413]]}}, "values": {"formation_energy_eV_per_atom": -1.989, "energy_above_hull_meV_per_atom": 79, "band_gap_eV": 0.0, "states_at_fermi_level_per_eV_per_atom": 0.4, "unenhanced_sommerfeld_coefficient_mJ_per_K2_per_mol_of_atoms": 0.95, "density_g_per_cm3": 3.55, "volume_Å3_per_atom": 11.87, "magnetic_order": "ferromagnetic", "kind_of_order_is_decided_in_this_method": false, "net_moment_μB_per_formula_unit": 22.04, "dimensions_of_bonding": 3, "is_polar": true, "nearest_neighbours_Å": {"P–O": 1.52, "Co–O": 1.9, "Fe–O": 1.9, "Ni–O": 2.11}, "neighbours": {"Ni1 and Ni2": "6 O at 2.11 to 2.13 Å", "Co": "6 O (3 at 1.90 and 3 at 2.03 Å) [CoO₆ octahedron, angles 78 to 100°]", "Fe1, Fe2 and Fe3": "6 O at 1.90 to 2.06 Å [FeO₆ octahedron, angles 77 to 100°]", "P1 and P2": "4 O at 1.52 to 1.55 Å", "O1, O3 and O5": "1 P at 1.52 Å and 1 Fe at 1.90 to 1.91 Å (P–O–Fe 152°)", "O2, O4 and O7": "1 P at 1.55 Å, 1 Fe at 2.05 to 2.06 Å and 1 Ni at 2.11 to 2.13 Å", "O6": "1 P at 1.52 Å and 1 Co at 1.90 Å (P–O–Co 151°)", "O8": "1 P at 1.55 Å, 1 Co at 2.03 Å and 1 Ni at 2.11 Å"}, "shortest_distances_of_other_pairs_Å": {"Ni–Co": 2.9, "Ni–Fe": 2.93}, "lowest_mixture_of_other_formulas": [{"formula": "Co3Fe4(PO4)6", "space_group": "P-1", "share_of_atoms": 0.343, "formation_energy_eV_per_atom": -2.156, "structure_is_from": "the Materials Project"}, {"formula": "Ni2P2O7", "space_group": "P2_1/c", "share_of_atoms": 0.306, "formation_energy_eV_per_atom": -2.1, "structure_is_from": "the Materials Project"}, {"formula": "FePO4", "space_group": "P-1", "share_of_atoms": 0.167, "formation_energy_eV_per_atom": -2.197, "structure_is_from": "the Materials Project"}, {"formula": "Fe4(P2O7)3", "space_group": "P2_1/c", "share_of_atoms": 0.143, "formation_energy_eV_per_atom": -2.243, "structure_is_from": "the Materials Project"}, {"formula": "O2", "share_of_atoms": 0.042}], "energy_above_that_mixture_meV_per_atom": 79}, "notes_on_the_results": {"notes": ["Through its 6 O, Ni1 shares faces with 1 Co and 1 Fe, and corners with 6 P. Through its 6 O, Ni2 shares faces with 2 Fe, and corners with 6 P. Through its 6 O, Co shares a face with 1 Ni, and corners with 6 P. Through its 6 O, each Fe shares a face with 1 Ni, and corners with 6 P. Through its 4 O, each P shares corners with 2 Ni, 1 Co and 3 Fe.", "The FePO₄ in the mixture lies 17 meV per atom below a measured form, which is in space group P3_121 (COD 1518115).", "No other structure of this formula was found to lie lower.", "Occupations of the d shells' natural orbitals, out of 1 for each spin, with U = 2.3 eV on Co and 2.5 eV on Fe and 2.4 eV on Ni: Ni1, majority 1.00 × 3, 0.99 × 2 and minority 1.00 × 2, 0.99, 0.11 × 2; Ni2, majority 1.00 × 3, 0.99 × 2 and minority 1.00 × 2, 0.99, 0.11 × 2; Co, majority 1.00 × 3, 0.98 × 2 and minority 1.00, 0.27 × 2, 0.16 × 2; Fe1, majority 1.00, 0.99 × 2, 0.96 × 2 and minority 0.22 × 2, 0.12 × 2, 0.08. Other sites are left out.", "The electrons with a U may settle in several states, and this is the lowest that a search found in this cell.", "Its Fermi level lies about 0.2 eV below a gap of about 1.3 eV, with 2 holes between them for every 36 atoms.", "The crystal comes out as a metal with its U, which suits insulators: a U favours moments, and an order of charges or orbitals that would open a gap can be missed."]}, "run_times": {"relaxation_and_ground_state": ["The learned potential PET-OMat, first guess at the structure, which DFT may not use (36 atoms): 16 s on 4 vCPUs (AMD EPYC).", "r²SCAN+U single point, 2 runs (36 atoms): 41 s (4×4×4 k-mesh, light settings) and 42 s (3×3×3 k-mesh, spin-polarised) on 16 vCPUs (AMD EPYC).", "r²SCAN+U search for the lowest filling of the orbitals, 2 runs (36 atoms, 9 k-points, spin-polarised, light settings): 48 s to 26 min each on 4 vCPUs (AMD EPYC).", "r²SCAN+U single point, 62 runs (spin-polarised): from 13 s (36 atoms, 3×3×3 k-mesh) to 96 s (72 atoms, 32 k-points, light settings) on 16 vCPUs (AMD EPYC), summing to 44 min.", "r²SCAN+U single point, 2 runs (36 atoms, 16 k-points, spin-polarised, light settings): 29 to 33 s each on 4 vCPUs.", "r²SCAN+U relaxation, 8 runs (spin-polarised): from 72 s (36 atoms, 98 k-points, 7 steps) to 17 min (36 atoms, 5×5×5 k-mesh, 17 steps) on 16 vCPUs (AMD EPYC), summing to 32 min.", "r²SCAN+U single point with band energies, 2 runs (36 atoms, 6×6×6 k-mesh, spin-polarised): 82 s (bands at 11 k-points) and 2.3 min (bands at 90 k-points) on 16 vCPUs (AMD EPYC).", "Together these used 24 vCPU-hours."]}}